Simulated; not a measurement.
{"subject": "Diffusion of As in place of Si, with one Si vacancy, along the Σ3 (112)[1-10] symmetric tilt boundary of CoSi2 (fluorite)", "series": ["Vacancies, alone or with a guest, diffusing along the Σ3 (112)[1-10] symmetric tilt boundary of CoSi2 (fluorite), in which the moving element changes", "Diffusion of As in place of Si, with one Si vacancy, along grain boundaries of CoSi2 (fluorite), in which the boundary changes"], "method": "Plane-wave PAW r²SCAN, at a cutoff of 510 eV, with no spin–orbit coupling, zero-point energy, tunnelling or entropy. The periodic cell has 198 sites and one defect, 9.2 Å from its images. Its size is fixed, as are the atoms at its second boundary, 12.1 Å away. The perfect crystal's cell has 96 sites, and meshes that are about as dense. A learned potential proposed the defect's forms and the hops between them, some of several atoms at once, within about 4.5 Å of the boundary. An optimiser of ours then relaxed on r²SCAN's forces the forms that might be lowest, and the forms and saddles of the lowest routes, aiming at 0.03 eV/Å, on 4 k-points and with a Gaussian smearing of 0.25 eV. Those runs had no spin. It passed by those of the host's hops that the potential, corrected by the case's DFT results, put about 0.3 eV or more under their route's top. Hops in which atoms pass from site to site in a ring round the cell, or that take an antisite about half its width from the rest of the defect, were left out. Each relaxed hop was traced from end to end, in steps that move no atom by more than about 1 Å, so a short one may have no points but its ends and its top. No frequencies were calculated. Each energy is a single point on 24 k-points, with a search for lower electronic states, extrapolated from a smearing of 0.15 eV. There the program solves a few k-points and interpolates to the rest, and the search's trials take a coarser mesh. The other methods are such single points on r²SCAN's deciding structures, on 24 k-points, scaled to their own volume of CoSi2: PBEsol (390 eV, lengths × 0.9993) and RPBE (390 eV, lengths × 1.0144). Lengths, charges and moments are r²SCAN's. A route is a chain of hops that carries As on without end, at least partly along the named direction, and its migration barrier is its highest point over that defect's lowest form. A guest and its vacancy or extra atom travel together, within about half the cell's width, so routes on which they part are left out. Of the host's atoms only Si was sent from site to site, so forms and routes with antisites weren't sought, though any that turned up count. They could raise or lower the barrier. Each migration barrier counts from the lowest state in its own cell, so where the boundary binds the mover it can have a higher one than the crystal and still carry more.", "known_errors": "In random cases without a gap, a second search, twice as hard and on another potential, changed the easiest direction's value by 0.03 eV on average (2% of the mean value), and by over 0.1 eV in 4 of 32, and the other direction's by 0.02 eV on average (1% of the mean value), and by over 0.1 eV in 3 of 32. In tests, mostly of metals' grain boundaries, a new search in a cell of about twice the area changed the easiest direction's value by 0.15 eV on average (8% of the mean value), and by over 0.1 eV in 7 of 12, and the other direction's by 0.13 eV on average (6% of the mean value), and by over 0.1 eV in 3 of 11. One ordered boundary or interface at 0 K isn't a real one, which is more disordered and has many routes. ", "lab_check": "Too few measurements could be compared to pass or fail our migration barriers in conducting compounds. The mean error of r²SCAN was 1.56 eV for 3 loosely measured activation energies of guests in films of TiN (205% of their size, with all of ours too high). Such measurements disagree widely, and a film may have open gaps between its grains.", "clean_boundary": {"method": "r²SCAN", "crystal": "fluorite", "sigma": 3, "disorientation_deg": 60.0, "energy_J_m2": 0.712, "excess_volume_A": 0.14, "roomiest_hole_radius_A": 2.33, "roomiest_hole_radius_in_the_bulk_A": 2.3, "repeat_in_coincidence_cells": 1, "found_by": "A search of 869 trials on interatomic potentials, ranked by the learned PET-MAD, varied the grains' slide, the boundary's number of atoms and its repeat, at the crystal's composition. r²SCAN relaxed the lowest candidates, and this is the lowest of those that ended soundly, or the simplest that ties with it."}, "in_the_perfect_crystal": [{"defect": "As in place of Si, with one Si vacancy", "searched": {"PET-MAD": {"starts": 105, "forms": 15, "paths": 30}, "r²SCAN": {"forms": 2, "paths": 2, "further_tops_looked_at": 1}}, "forms": [{"form": "A", "As": {"neighbours_A": {"Co": [2.29, 2.29, 2.32, 2.32], "Si": [2.7, 2.7, 2.7, 2.7, 2.74]}, "next_atom_beyond_those_A": 3.71, "Voronoi_volume_A3": 14.6, "from_the_nearest_Si_site_A": 0.03, "Bader_charge_e": -0.23}, "emptiest_Si_site_before_it_was_emptied": {"neighbours_A": {"Co": [2.3, 2.3, 2.3, 2.3], "Si": [2.66, 2.66, 2.66, 2.66, 2.66, 2.66]}, "next_atom_beyond_those_A": 3.76, "Voronoi_volume_A3": 13.5}, "nearest_atom_to_that_site_now_A": 2.15, "As_to_that_A": 2.63, "over_the_lowest_form_eV": {"r²SCAN": 0.0}}], "main_hops": [{"hop": 1, "between_forms": ["A", "one that isn't listed"], "atoms_that_move_A": [["Si", 2.75]], "Si_at_the_top": {"neighbours_A": {"Co": [2.12, 2.13]}, "next_atom_beyond_those_A": 2.62, "Voronoi_volume_A3": 15.6, "Bader_charge_e": 0.79}, "top_over_the_lowest_form_eV": {"r²SCAN": 1.96}}, {"hop": 2, "between_forms": ["A", "A"], "atoms_that_move_A": [["As", 2.6]], "As_at_the_top": {"neighbours_A": {"Co": [2.15, 2.15]}, "next_atom_beyond_those_A": 2.73, "Voronoi_volume_A3": 16.4, "Bader_charge_e": -0.03}, "top_over_its_two_ends_eV": {"r²SCAN": [2.01, 2.01]}, "top_over_the_lowest_form_eV": {"r²SCAN": 2.01}}], "lowest_route_in_any_direction": {"hops_in_a_repeat": 6, "repeat_A": 3.76, "highest_hop": 2, "migration_barrier_eV": {"r²SCAN": 2.01, "PBEsol": 1.76, "RPBE": 1.66}}}], "at_the_boundary": [{"defect": "As in place of Si, with one Si vacancy", "searched": {"PET-MAD": {"starts": 677, "forms": 302, "paths": 655}, "r²SCAN": {"forms": 25, "paths": 13, "further_tops_looked_at": 12}}, "forms": [{"form": "A", "As": {"height_A": 0.85, "neighbours_A": {"Co": [2.35, 2.36, 2.36, 2.39], "Si": [2.71, 2.71, 2.88, 2.89, 2.91]}, "next_atom_beyond_those_A": 3.5, "Voronoi_volume_A3": 16.5, "from_the_nearest_Si_site_A": 0.36, "Bader_charge_e": -0.15}, "emptiest_Si_site_before_it_was_emptied": {"height_A": 1.28, "neighbours_A": {"Co": [2.26, 2.37, 2.41, 2.41, 3.0], "Si": [2.52, 2.6, 2.6, 2.6, 2.6, 2.71]}, "next_atom_beyond_those_A": 3.62, "Voronoi_volume_A3": 13.2}, "nearest_atom_to_that_site_now_A": 2.24, "As_to_that_A": 2.24, "over_the_lowest_form_eV": {"r²SCAN": 0.0}}, {"form": "B", "As": {"height_A": 0.06, "neighbours_A": {"Co": [2.33, 2.35, 2.36], "Si": [2.51, 2.54]}, "next_atom_beyond_those_A": 2.83, "Voronoi_volume_A3": 16.9, "from_the_nearest_Si_site_A": 0.29, "Bader_charge_e": -0.34}, "emptiest_Si_site_before_it_was_emptied": {"height_A": 1.17, "neighbours_A": {"Co": [2.22, 2.31, 2.34, 2.34], "Si": [2.52, 2.56, 2.56, 2.6]}, "next_atom_beyond_those_A": 3.01, "Voronoi_volume_A3": 13.7}, "nearest_atom_to_that_site_now_A": 1.9, "As_to_that_A": 3.37, "over_the_lowest_form_eV": {"r²SCAN": 0.01}}, {"form": "C", "As": {"height_A": 0.86, "neighbours_A": {"Co": [2.33, 2.34, 2.35, 2.57], "Si": [2.43, 2.71, 2.74, 2.86, 2.93, 2.99]}, "next_atom_beyond_those_A": 3.4, "Voronoi_volume_A3": 15.0, "from_the_nearest_Si_site_A": 0.15, "Bader_charge_e": -0.34}, "emptiest_Si_site_before_it_was_emptied": {"height_A": 0.15, "neighbours_A": {"Co": [2.31, 2.31, 2.36, 2.36, 2.39], "Si": [2.6, 2.6, 2.62, 2.77]}, "next_atom_beyond_those_A": 3.01, "Voronoi_volume_A3": 13.2}, "nearest_atom_to_that_site_now_A": 2.14, "As_to_that_A": 3.3, "over_the_lowest_form_eV": {"r²SCAN": 0.35}}, {"form": "D", "As": {"height_A": 0.88, "neighbours_A": {"Co": [2.3, 2.34, 2.36, 2.75], "Si": [2.4, 2.78, 2.82, 2.86, 2.9]}, "next_atom_beyond_those_A": 3.45, "Voronoi_volume_A3": 16.3, "from_the_nearest_Si_site_A": 0.17, "Bader_charge_e": -0.35}, "emptiest_Si_site_before_it_was_emptied": {"height_A": 0.0, "neighbours_A": {"Co": [2.22, 2.25, 2.4], "Si": [2.5, 2.6, 2.6, 2.76, 2.76]}, "next_atom_beyond_those_A": 3.14, "Voronoi_volume_A3": 15.8}, "nearest_atom_to_that_site_now_A": 2.35, "As_to_that_A": 2.59, "over_the_lowest_form_eV": {"r²SCAN": 0.38}}, {"form": "E", "As": {"height_A": 0.03, "neighbours_A": {"Co": [2.32, 2.33, 2.37], "Si": [2.49, 2.59, 2.77, 2.99, 3.01]}, "next_atom_beyond_those_A": 3.54, "Voronoi_volume_A3": 17.3, "from_the_nearest_Si_site_A": 0.21, "Bader_charge_e": -0.39}, "emptiest_Si_site_before_it_was_emptied": {"height_A": 0.97, "neighbours_A": {"Co": [2.28, 2.29, 2.29, 2.73], "Si": [2.42, 2.7, 2.72, 2.72, 2.76, 2.76]}, "next_atom_beyond_those_A": 3.43, "Voronoi_volume_A3": 14.1}, "nearest_atom_to_that_site_now_A": 1.93, "As_to_that_A": 2.7, "over_the_lowest_form_eV": {"r²SCAN": 0.47}}, {"form": "F", "As": {"height_A": 0.15, "neighbours_A": {"Co": [2.33, 2.36, 2.37, 2.38, 2.41], "Si": [2.63, 2.64, 2.65, 2.87]}, "next_atom_beyond_those_A": 3.0, "Voronoi_volume_A3": 13.7, "from_the_nearest_Si_site_A": 0.05, "Bader_charge_e": -0.27}, "emptiest_Si_site_before_it_was_emptied": {"height_A": 0.15, "neighbours_A": {"Co": [2.31, 2.31, 2.36, 2.36, 2.39], "Si": [2.6, 2.6, 2.62, 2.77]}, "next_atom_beyond_those_A": 3.01, "Voronoi_volume_A3": 13.2}, "nearest_atom_to_that_site_now_A": 2.15, "As_to_that_A": 3.81, "over_the_lowest_form_eV": {"r²SCAN": 0.71}}, {"form": "G", "As": {"height_A": 0.05, "neighbours_A": {"Co": [2.31, 2.31, 2.36], "Si": [2.56, 2.57, 2.74]}, "next_atom_beyond_those_A": 2.93, "Voronoi_volume_A3": 16.9, "from_the_nearest_Si_site_A": 0.21, "Bader_charge_e": -0.3}, "emptiest_Si_site_before_it_was_emptied": {"height_A": 0.0, "neighbours_A": {"Co": [2.22, 2.25, 2.4], "Si": [2.5, 2.6, 2.6, 2.76, 2.76]}, "next_atom_beyond_those_A": 3.14, "Voronoi_volume_A3": 15.8}, "nearest_atom_to_that_site_now_A": 2.37, "As_to_that_A": 3.64, "over_the_lowest_form_eV": {"r²SCAN": 0.75}}, {"form": "H", "As": {"height_A": 0.11, "neighbours_A": {"Co": [2.32, 2.35, 2.37, 2.37, 2.38]}, "next_atom_beyond_those_A": 2.68, "Voronoi_volume_A3": 13.8, "from_the_nearest_Si_site_A": 0.13, "Bader_charge_e": -0.21}, "emptiest_Si_site_before_it_was_emptied": {"height_A": 0.97, "neighbours_A": {"Co": [2.28, 2.29, 2.29, 2.73], "Si": [2.42, 2.7, 2.72, 2.72, 2.76, 2.76]}, "next_atom_beyond_those_A": 3.43, "Voronoi_volume_A3": 14.1}, "nearest_atom_to_that_site_now_A": 1.9, "As_to_that_A": 3.31, "over_the_lowest_form_eV": {"r²SCAN": 0.82}}, {"form": "I", "As": {"height_A": 0.05, "neighbours_A": {"Co": [2.32, 2.38, 2.47], "Si": [2.51, 2.52, 2.77]}, "next_atom_beyond_those_A": 2.94, "Voronoi_volume_A3": 16.8, "from_the_nearest_Si_site_A": 0.29, "Bader_charge_e": -0.37}, "emptiest_Si_site_before_it_was_emptied": {"height_A": 2.09, "neighbours_A": {"Co": [2.3, 2.3, 2.34, 2.46], "Si": [2.5, 2.56, 2.56, 2.69, 2.71, 2.71]}, "next_atom_beyond_those_A": 3.73, "Voronoi_volume_A3": 13.4}, "nearest_atom_to_that_site_now_A": 2.22, "As_to_that_A": 4.35, "over_the_lowest_form_eV": {"r²SCAN": 1.08}}, {"form": "J", "As": {"height_A": 0.12, "neighbours_A": {"Co": [2.28, 2.32, 2.43, 2.5, 2.52], "Si": [2.33, 2.62, 2.65]}, "next_atom_beyond_those_A": 2.94, "Voronoi_volume_A3": 13.8, "from_the_nearest_Si_site_A": 1.52, "Bader_charge_e": -0.36}, "emptiest_Si_site_before_it_was_emptied": {"height_A": 0.97, "neighbours_A": {"Co": [2.28, 2.29, 2.29, 2.73], "Si": [2.42, 2.7, 2.72, 2.72, 2.76, 2.76]}, "next_atom_beyond_those_A": 3.43, "Voronoi_volume_A3": 14.1}, "nearest_atom_to_that_site_now_A": 2.19, "As_to_that_A": 2.2, "over_the_lowest_form_eV": {"r²SCAN": 1.92}}], "main_hops": [{"hop": 1, "between_forms": ["D", "E"], "atoms_that_move_A": [["As", 2.53]], "As_at_the_top": {"height_A": 0.34, "neighbours_A": {"Co": [2.22, 2.45], "Si": [2.29, 2.53]}, "next_atom_beyond_those_A": 2.81, "Voronoi_volume_A3": 16.9, "Bader_charge_e": -0.59, "moment_muB": -0.02}, "top_over_its_two_ends_eV": {"r²SCAN": [0.98, 0.89]}, "top_over_the_lowest_form_eV": {"r²SCAN": 1.36}}, {"hop": 2, "between_forms": ["one that isn't listed", "B"], "atoms_that_move_A": [["Si", 2.24]], "Si_at_the_top": {"height_A": 1.42, "neighbours_A": {"Co": [2.13, 2.13]}, "next_atom_beyond_those_A": 2.45, "Voronoi_volume_A3": 15.9, "Bader_charge_e": 0.69}, "top_over_the_lowest_form_eV": {"r²SCAN": 1.63}}, {"hop": 3, "between_forms": ["I", "G"], "atoms_that_move_A": [["Si", 2.16]], "Si_at_the_top": {"height_A": 0.79, "neighbours_A": {"Co": [2.23, 2.28], "Si": [2.54, 2.71]}, "next_atom_beyond_those_A": 3.26, "Voronoi_volume_A3": 18.8, "Bader_charge_e": 0.32}, "top_over_its_two_ends_eV": {"r²SCAN": [0.57, 0.9]}, "top_over_the_lowest_form_eV": {"r²SCAN": 1.65}}, {"hop": 4, "between_forms": ["C", "J"], "atoms_that_move_A": [["As", 2.07]], "As_at_the_top": {"height_A": 0.26, "neighbours_A": {"Co": [2.2, 2.3, 2.32], "Si": [2.37]}, "next_atom_beyond_those_A": 2.62, "Voronoi_volume_A3": 14.9, "Bader_charge_e": -0.31}, "top_over_its_two_ends_eV": {"r²SCAN": [1.71, 0.14]}, "top_over_the_lowest_form_eV": {"r²SCAN": 2.06}}, {"hop": 5, "between_forms": ["H", "F"], "atoms_that_move_A": [["Si", 3.24]], "Si_at_the_top": {"height_A": 0.31, "neighbours_A": {"Co": [2.21, 2.22, 2.25], "Si": [2.35, 2.48, 2.75, 2.75, 2.77]}, "next_atom_beyond_those_A": 3.11, "Voronoi_volume_A3": 14.1, "Bader_charge_e": 0.42}, "top_over_its_two_ends_eV": {"r²SCAN": [1.49, 1.6]}, "top_over_the_lowest_form_eV": {"r²SCAN": 2.3}}], "lowest_route_along_[1-10]": {"hops_in_a_repeat": 18, "repeat_A": {"[1-10]": 3.76, "[11-1]": 0.0}, "highest_hop": 3, "migration_barrier_eV": {"r²SCAN": 1.65, "PBEsol": 1.5, "RPBE": 1.45}}, "lowest_route_along_[11-1]": {"hops_in_a_repeat": 20, "repeat_A": {"[1-10]": 0.0, "[11-1]": 9.21}, "highest_hop": 5, "migration_barrier_eV": {"r²SCAN": 2.3, "PBEsol": 2.25, "RPBE": 2.09}}}], "result": {"in the perfect crystal": {"migration_barrier_eV": {"r²SCAN": 2.01, "PBEsol": 1.76, "RPBE": 1.66}}, "along [1-10]": {"migration_barrier_eV": {"r²SCAN": 1.65, "PBEsol": 1.5, "RPBE": 1.45}}, "along [11-1]": {"migration_barrier_eV": {"r²SCAN": 2.3, "PBEsol": 2.25, "RPBE": 2.09}}, "segregation_energy_eV_negative_if_bound": {"r²SCAN": -0.96, "PBEsol": -1.03, "RPBE": -0.88}, "easiest_top_over_the_lowest_state_in_the_perfect_crystal_eV": {"r²SCAN": 0.69, "PBEsol": 0.48, "RPBE": 0.56}, "easiest_direction_less_the_perfect_crystal_eV": {"r²SCAN": -0.36, "PBEsol": -0.26, "RPBE": -0.21}, "agreement": "The methods agree on the sign. In r²SCAN, PBEsol and RPBE the migration barrier is lower along the boundary. They span 0.15 eV, or 42% of the largest.", "with_the_segregation_energy_counted": {"about": "That difference plus the segregation energy is the change in the activation energy of the flux that this defect carries, while it's dilute and in equilibrium with the perfect crystal. A strongly bound one soon fills its sites, and then gains less. Another defect may carry more.", "easiest_direction_less_the_perfect_crystal_eV": {"r²SCAN": -1.32, "PBEsol": -1.29, "RPBE": -1.1}, "agreement": "The methods agree on the sign. In r²SCAN, PBEsol and RPBE that flux has a lower activation energy along the boundary. They span 0.22 eV, or 17% of the largest."}, "log10_rates": {"about": "The common logarithm of (kT/h) exp(−E/kT), per second, with that migration barrier as E. The prefactor is assumed, and entropies and correlation are left out, so it may be off by a few powers of ten. It's for a defect that is already there.", "at_100_C": {"easiest direction": {"r²SCAN": -9.4, "PBEsol": -7.4, "RPBE": -6.7, "spread": 2.7}, "perfect crystal": {"r²SCAN": -14.3, "PBEsol": -10.9, "RPBE": -9.5, "spread": 4.8}}, "at_400_C": {"easiest direction": {"r²SCAN": 0.8, "PBEsol": 1.9, "RPBE": 2.3, "spread": 1.5}, "perfect crystal": {"r²SCAN": -1.9, "PBEsol": -0.0, "RPBE": 0.7, "spread": 2.6}}}}, "structures": {"of": "As in place of Si, with one Si vacancy, at the boundary, relaxed in r²SCAN", "cell_A": [[11.276, 0.0, 0.0], [0.0, 9.2068, 0.0], [0.0, 0.0, 24.1439]], "boundary_at_z_A": 12.07, "symbols": "Co Co Co Co Co Co Co Co Co Si Si Si Si Si Si Si Si Si Si Si Si Si Si Si Si Si Si Co Co Co Co Co Co Co Co Co Co Co Co Co Co Co Co Co Co Co Co Co Co Co Co Co Co Co Co Co Co Co Co Co Co Co Co Co Co Co Co Co Co Co Co Co Co Co Co Co Co Co Co Co Co Co Co Co Si Si Si Si Si Si Si Si Si Si Si Si Si Si Si Si Si Si Si Si Si Si Si Si Si Si Si Si Si Si Si Si Si Si Si Si Si Si Si Si Si Si Si Si Si Si Si Si Si Si Si Si Si Si Si Si Si Si Si Si Si Si Si Si Si Si Si Si Si Si Si Si Si Si Si Si Si Si Si Si Si Si Si Si Si Si Si Si Si Si Si Si Si Si Si Si Si Si Si Si Si Si Si Si Si Si Si Si Si Si Si Si As", "lowest_form_A": [[0.94, 4.94, 1.14], [0.94, 4.34, 22.95], [2.82, 7.7, 24.0], [4.7, 4.94, 1.14], [4.7, 4.34, 22.95], [6.58, 7.7, 24.0], [8.46, 4.94, 1.14], [8.46, 4.34, 22.95], [10.34, 7.7, 24.0], [0.94, 2.66, 0.97], [0.94, 7.25, 1.17], [0.94, 2.05, 22.77], [0.94, 6.71, 22.86], [2.82, 5.31, 23.99], [2.82, 0.88, 24.14], [4.7, 2.66, 0.97], [4.7, 7.25, 1.17], [4.7, 2.05, 22.77], [4.7, 6.71, 22.86], [6.58, 5.31, 23.99], [6.58, 0.88, 24.14], [8.46, 2.66, 0.97], [8.46, 7.25, 1.17], [8.46, 2.05, 22.77], [8.46, 6.71, 22.86], [10.34, 5.31, 23.99], [10.34, 0.88, 24.14], [2.82, 1.86, 2.0], [0.94, 8.06, 3.25], [2.82, 4.95, 4.36], [0.95, 1.89, 5.36], [2.82, 8.04, 6.55], [0.93, 5.0, 7.6], [2.82, 1.91, 8.62], [0.93, 8.09, 9.9], [2.82, 4.95, 10.86], [0.75, 1.3, 11.9], [2.82, 4.15, 13.14], [0.94, 7.27, 14.11], [2.82, 1.14, 15.21], [0.94, 4.22, 16.41], [2.82, 7.31, 17.42], [0.95, 1.17, 18.57], [2.82, 4.23, 19.67], [0.94, 7.32, 20.68], [2.82, 1.17, 21.91], [6.58, 1.85, 2.0], [4.69, 8.06, 3.25], [6.58, 4.94, 4.34], [4.69, 1.89, 5.36], [6.58, 8.02, 6.53], [4.71, 4.99, 7.6], [6.59, 1.89, 8.58], [4.71, 8.09, 9.9], [6.58, 4.84, 10.87], [4.88, 1.3, 11.9], [6.57, 4.21, 13.21], [4.7, 7.27, 14.11], [6.59, 1.12, 15.33], [4.69, 4.22, 16.41], [6.58, 7.3, 17.43], [4.69, 1.17, 18.57], [6.58, 4.23, 19.67], [4.7, 7.32, 20.68], [6.58, 1.17, 21.91], [10.34, 1.85, 2.0], [8.46, 8.06, 3.25], [10.34, 4.94, 4.34], [8.46, 1.88, 5.33], [10.34, 8.02, 6.53], [8.46, 4.97, 7.59], [10.32, 1.89, 8.57], [8.46, 8.04, 9.86], [10.34, 4.84, 10.87], [8.46, 1.43, 11.9], [10.34, 4.21, 13.21], [8.46, 7.31, 14.08], [10.32, 1.12, 15.33], [8.46, 4.24, 16.42], [10.34, 7.3, 17.43], [8.46, 1.17, 18.6], [10.34, 4.23, 19.67], [8.46, 7.31, 20.69], [10.34, 1.17, 21.91], [2.82, 8.73, 2.09], [2.82, 4.18, 2.21], [0.94, 1.14, 3.2], [0.94, 5.72, 3.27], [2.82, 2.64, 4.26], [2.82, 7.27, 4.37], [0.95, 8.79, 5.43], [0.94, 4.2, 5.43], [2.82, 1.14, 6.48], [2.82, 5.73, 6.53], [0.94, 2.69, 7.54], [0.94, 7.28, 7.65], [2.82, 8.82, 8.7], [2.82, 4.19, 8.7], [0.94, 1.18, 9.62], [0.94, 5.65, 9.77], [2.82, 7.18, 10.72], [0.95, 3.75, 11.87], [0.89, 8.21, 12.12], [2.82, 6.44, 13.06], [0.89, 0.4, 14.19], [0.96, 4.95, 14.25], [2.82, 8.04, 15.25], [2.82, 3.46, 15.32], [0.94, 6.53, 16.34], [0.95, 1.92, 16.38], [2.82, 0.41, 17.42], [2.82, 5.0, 17.48], [0.94, 8.07, 18.51], [0.94, 3.47, 18.57], [2.82, 6.54, 19.6], [2.82, 1.94, 19.67], [0.94, 0.42, 20.72], [0.94, 5.02, 20.73], [2.82, 8.09, 21.71], [2.82, 3.56, 21.83], [6.58, 8.72, 2.1], [6.58, 4.18, 2.21], [4.7, 1.14, 3.2], [4.7, 5.72, 3.27], [6.57, 2.63, 4.25], [6.58, 7.26, 4.35], [4.69, 8.79, 5.43], [4.7, 4.2, 5.43], [6.58, 1.12, 6.42], [6.58, 5.73, 6.5], [4.7, 2.69, 7.54], [4.7, 7.28, 7.65], [6.57, 8.79, 8.66], [6.58, 4.18, 8.65], [4.69, 1.17, 9.62], [4.69, 5.65, 9.77], [6.58, 7.13, 10.71], [6.59, 2.48, 10.76], [4.68, 3.75, 11.87], [4.74, 8.21, 12.12], [6.58, 6.48, 13.05], [6.61, 1.91, 13.24], [4.74, 0.4, 14.19], [4.68, 4.95, 14.24], [6.58, 8.03, 15.27], [6.58, 3.45, 15.34], [4.7, 6.53, 16.34], [4.69, 1.92, 16.38], [6.58, 0.4, 17.49], [6.57, 4.99, 17.49], [4.69, 8.07, 18.51], [4.7, 3.47, 18.57], [6.58, 6.53, 19.6], [6.57, 1.93, 19.67], [4.7, 0.42, 20.72], [4.7, 5.02, 20.73], [6.58, 8.09, 21.71], [6.58, 3.56, 21.84], [10.34, 8.72, 2.1], [10.34, 4.18, 2.21], [8.46, 1.13, 3.18], [8.46, 5.72, 3.27], [10.34, 2.63, 4.25], [10.34, 7.26, 4.35], [8.46, 8.78, 5.42], [8.46, 4.19, 5.41], [10.34, 1.12, 6.42], [10.34, 5.73, 6.5], [8.46, 2.67, 7.5], [8.46, 7.26, 7.62], [10.34, 8.79, 8.66], [10.34, 4.18, 8.65], [8.46, 1.1, 9.6], [8.46, 5.62, 9.76], [10.33, 7.13, 10.71], [10.32, 2.48, 10.76], [8.46, 3.83, 11.94], [8.46, 8.27, 12.09], [10.33, 6.48, 13.05], [10.31, 1.91, 13.24], [8.46, 0.43, 14.18], [8.46, 4.98, 14.28], [10.33, 8.03, 15.27], [10.33, 3.45, 15.34], [8.46, 6.54, 16.33], [8.46, 1.93, 16.43], [10.34, 0.4, 17.49], [10.34, 4.99, 17.49], [8.46, 8.07, 18.52], [8.46, 3.47, 18.58], [10.34, 6.53, 19.6], [10.34, 1.93, 19.67], [8.46, 0.42, 20.73], [8.46, 5.02, 20.73], [10.34, 8.09, 21.71], [10.34, 3.56, 21.84], [2.82, 1.82, 12.92]], "top_of_the_easiest_route_A": [[0.94, 4.94, 1.14], [0.94, 4.34, 22.95], [2.82, 7.7, 24.0], [4.7, 4.94, 1.14], [4.7, 4.34, 22.95], [6.58, 7.7, 24.0], [8.46, 4.94, 1.14], [8.46, 4.34, 22.95], [10.34, 7.7, 24.0], [0.94, 2.66, 0.97], [0.94, 7.25, 1.17], [0.94, 2.05, 22.77], [0.94, 6.71, 22.86], [2.82, 5.31, 23.99], [2.82, 0.88, 24.14], [4.7, 2.66, 0.97], [4.7, 7.25, 1.17], [4.7, 2.05, 22.77], [4.7, 6.71, 22.86], [6.58, 5.31, 23.99], [6.58, 0.88, 24.14], [8.46, 2.66, 0.97], [8.46, 7.25, 1.17], [8.46, 2.05, 22.77], [8.46, 6.71, 22.86], [10.34, 5.31, 23.99], [10.34, 0.88, 24.14], [2.82, 1.86, 2.0], [0.94, 8.08, 3.25], [2.82, 4.98, 4.35], [0.95, 1.94, 5.36], [2.82, 8.1, 6.51], [0.95, 5.03, 7.59], [2.82, 1.99, 8.68], [0.9, 8.1, 9.76], [2.81, 5.12, 10.89], [0.95, 1.87, 12.02], [2.86, 3.97, 13.08], [0.94, 7.29, 14.02], [2.85, 1.0, 15.35], [0.96, 4.17, 16.35], [2.81, 7.24, 17.43], [0.94, 1.13, 18.58], [2.81, 4.2, 19.66], [0.93, 7.29, 20.68], [2.82, 1.15, 21.92], [6.58, 1.86, 2.0], [4.7, 8.08, 3.25], [6.58, 4.98, 4.34], [4.7, 1.94, 5.37], [6.59, 8.09, 6.51], [4.7, 5.03, 7.6], [6.59, 1.98, 8.62], [4.72, 8.12, 9.73], [6.67, 5.0, 10.86], [4.74, 2.01, 11.95], [6.46, 4.08, 13.13], [4.69, 7.29, 14.13], [6.52, 1.01, 15.31], [4.69, 4.19, 16.39], [6.58, 7.24, 17.43], [4.7, 1.13, 18.62], [6.58, 4.2, 19.66], [4.7, 7.29, 20.68], [6.58, 1.15, 21.92], [10.34, 1.86, 2.0], [8.46, 8.07, 3.24], [10.34, 4.98, 4.34], [8.46, 1.94, 5.36], [10.33, 8.09, 6.51], [8.46, 5.05, 7.58], [10.34, 1.98, 8.62], [8.47, 8.16, 9.86], [10.28, 4.96, 10.85], [8.48, 1.41, 11.9], [10.43, 4.11, 13.15], [8.46, 7.22, 14.06], [10.3, 1.06, 15.32], [8.43, 4.15, 16.35], [10.33, 7.24, 17.4], [8.44, 1.13, 18.58], [10.33, 4.2, 19.65], [8.46, 7.29, 20.68], [10.34, 1.16, 21.91], [2.82, 8.74, 2.09], [2.82, 4.19, 2.21], [0.94, 1.16, 3.21], [0.94, 5.74, 3.26], [2.82, 2.66, 4.26], [2.82, 7.29, 4.35], [0.94, 8.84, 5.41], [0.94, 4.24, 5.42], [2.82, 1.19, 6.49], [2.82, 5.79, 6.5], [0.95, 2.72, 7.55], [0.94, 7.33, 7.58], [2.82, 8.89, 8.66], [2.82, 4.3, 8.68], [0.94, 1.22, 9.72], [0.93, 5.78, 9.73], [2.9, 7.38, 10.72], [2.82, 2.71, 10.82], [0.94, 4.16, 11.74], [2.85, 6.35, 13.04], [2.88, 1.7, 13.26], [0.93, 0.4, 14.33], [1.0, 4.96, 14.23], [2.8, 7.94, 15.26], [2.85, 3.36, 15.3], [0.93, 6.5, 16.29], [0.95, 1.87, 16.42], [2.83, 0.34, 17.53], [2.82, 4.94, 17.47], [0.93, 8.03, 18.5], [0.93, 3.44, 18.55], [2.82, 6.5, 19.61], [2.81, 1.91, 19.68], [0.94, 0.4, 20.73], [0.93, 5.0, 20.72], [2.82, 8.07, 21.71], [2.82, 3.55, 21.83], [6.58, 8.73, 2.09], [6.58, 4.19, 2.21], [4.7, 1.16, 3.21], [4.7, 5.74, 3.26], [6.58, 2.66, 4.25], [6.58, 7.29, 4.35], [4.71, 8.84, 5.41], [4.7, 4.24, 5.43], [6.58, 1.18, 6.46], [6.58, 5.79, 6.5], [4.69, 2.72, 7.56], [4.7, 7.34, 7.58], [6.59, 8.88, 8.65], [6.59, 4.27, 8.66], [4.71, 1.2, 9.76], [4.74, 5.8, 9.73], [6.54, 7.3, 10.73], [6.62, 2.63, 10.8], [4.71, 4.24, 11.7], [4.65, 9.13, 12.86], [6.56, 6.42, 13.03], [6.61, 1.76, 13.21], [4.67, 4.96, 14.27], [6.59, 7.94, 15.26], [6.54, 3.37, 15.29], [4.7, 6.49, 16.34], [4.69, 1.88, 16.44], [6.56, 0.34, 17.5], [6.57, 4.94, 17.47], [4.69, 8.02, 18.51], [4.7, 3.43, 18.57], [6.58, 6.5, 19.61], [6.58, 1.91, 19.68], [4.7, 0.39, 20.75], [4.7, 4.99, 20.72], [6.58, 8.07, 21.71], [6.58, 3.55, 21.83], [10.34, 8.73, 2.09], [10.34, 4.19, 2.21], [8.46, 1.16, 3.2], [8.46, 5.74, 3.26], [10.34, 2.66, 4.25], [10.34, 7.29, 4.34], [8.46, 8.84, 5.4], [8.46, 4.24, 5.41], [10.34, 1.18, 6.45], [10.35, 5.79, 6.5], [8.47, 2.74, 7.52], [8.46, 7.35, 7.62], [10.34, 8.88, 8.64], [10.34, 4.27, 8.65], [8.46, 1.21, 9.61], [8.46, 5.8, 9.71], [10.34, 7.24, 10.71], [10.33, 2.59, 10.81], [8.47, 3.87, 11.92], [8.46, 8.28, 12.1], [10.32, 6.41, 13.02], [10.26, 1.82, 13.24], [8.42, 0.35, 14.2], [8.44, 4.91, 14.21], [10.33, 7.97, 15.23], [10.33, 3.4, 15.31], [8.45, 6.47, 16.31], [8.4, 1.85, 16.4], [10.33, 0.35, 17.5], [10.33, 4.93, 17.44], [8.46, 8.03, 18.5], [8.45, 3.43, 18.55], [10.33, 6.5, 19.59], [10.33, 1.91, 19.66], [8.46, 0.4, 20.73], [8.46, 5.0, 20.72], [10.34, 8.08, 21.71], [10.34, 3.56, 21.82], [1.17, 8.61, 12.02]]}, "run_times": ["search for forms and paths on the learned potential PET-MAD (197 atoms): 6,509 s on 16 vCPUs (Intel Xeon).", "r²SCAN relaxations of forms, paths and saddles in the DFT code, 14 runs (197 atoms): 22 to 223 s each on one H100.", "force constants on the learned potential PET-MAD, from which DFT's optimiser starts, 12 runs (197 atoms): 71 to 592 s each on 8 vCPUs (AMD EPYC, Intel Xeon).", "search for forms and paths on the learned potential PET-MAD, 13 runs (95 to 197 atoms): 3 to 2,885 s each on 8 vCPUs (AMD EPYC, Intel Xeon).", "r²SCAN single point, with a search for lower electronic states, in the DFT code, 16 runs (197 to 198 atoms): 42 to 76 s each on one H100.", "PBEsol stresses of the perfect crystal, for its lattice, in the DFT code (3 atoms): 6 s on 16 vCPUs (AMD EPYC).", "PBEsol single point, with a search for lower electronic states, in the DFT code, 5 runs (197 atoms): 24 to 36 s each on one H100.", "RPBE stresses of the perfect crystal, for its lattice, in the DFT code (3 atoms): 6 s on 16 vCPUs (AMD EPYC).", "RPBE single point, with a search for lower electronic states, in the DFT code, 5 runs (197 atoms): 25 to 26 s each on one H100.", "PBEsol single point, with a search for lower electronic states, in the DFT code (198 atoms): 27 s on one H200.", "RPBE single point, with a search for lower electronic states, in the DFT code (198 atoms): 28 s on one H200.", "r²SCAN relaxations of forms, paths and saddles in the DFT code, 4 runs (95 atoms): 255 to 757 s each on 8 vCPUs (AMD EPYC 9755).", "r²SCAN single point, with a search for lower electronic states, in the DFT code, 4 runs (95 to 96 atoms): 340 to 741 s each on 8 vCPUs (AMD EPYC, AMD EPYC 9755).", "PBEsol single point, with a search for lower electronic states, in the DFT code, 4 runs (95 to 96 atoms): 124 to 232 s each on 8 vCPUs (AMD EPYC, AMD EPYC 9755).", "RPBE single point, with a search for lower electronic states, in the DFT code, 4 runs (95 to 96 atoms): 131 to 523 s each on 8 vCPUs (AMD EPYC, Intel Xeon)."]}